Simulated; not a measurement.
{"formula": "La2FeCrO6", "space_group": "P2_1/c", "property": "band gap and magnetic moments under pressure", "method": {"name": "r²SCAN+U (U = 2.5 eV on Fe and 1 eV on Cr), from cells of slightly less and more volume with the shape and atoms relaxed, at 0 K", "program": "dft", "known_error": "In our tests of r²SCAN on nine mostly stiff crystals without moments, the gap's dE/d ln V was on average 1.0 eV from the measured one and its dE/dP 7 meV per GPa, though a soft crystal's error per GPa can be many times that, and those tests say nothing of a magnet's slopes."}, "notes": ["The remaining notes are on the crystal's structure and ground state.", "In our tests on oxides, the gap in r²SCAN with a U missed measured ones by 0.5 eV on average, and was about as often too wide as too narrow.", "r²SCAN+U can choose the wrong magnetic order, or give one to a crystal that really has none."], "caution": "Some of these results are doubtful; see the notes after them.", "values": {"gap_slope_with_pressure_meV_per_GPa": 0.9, "gap_slope_with_log_volume_eV": -0.16, "least_direct_gap_slope_with_log_volume_eV": 0.0, "log_moment_slope_with_log_volume": 0.22, "hydrostatic_bulk_modulus_GPa": 179}, "structure": {"cell": {"a": 5.539, "b": 5.546, "c": 9.59, "beta": 125.31}, "sites": [["La", "4e", 0.2438, 0.0298, 0.7501], ["Fe", "2a", 0, 0, 0], ["Cr", "2d", 0.5, 0, 0.5], ["O", "4e", 0.1805, 0.2153, 0.4605], ["O", "4e", 0.2454, 0.7194, 0.4605], ["O", "4e", 0.3262, 0.0137, 0.2522]], "relaxed_in": "r²SCAN+U (U = 2.5 eV on Fe and 1 eV on Cr)", "starting_structure": "a calculated one from the Materials Project"}, "ground_state": {"method": "r²SCAN+U", "program": "dft", "energy_above_hull_meV_per_atom": 9, "band_gap_eV": 2.01, "magnetic_order": "ferrimagnetic"}, "notes_on_the_results": {"notes": ["With 2% less and more volume (steps of 0.02 in ln V), and the shape and atoms relaxed, in the same magnetic order, the pressure changes by +3.74 and −3.42 GPa, which is a bulk modulus of 179 GPa. Each 1% of volume changes a by 0.24%, b by 0.42% and c by 0.31%, and the angles too.", "The r²SCAN+U gap changes by −1 meV when squeezed and by −7 meV when stretched, so dE/d ln V is −0.16 eV and dE/dP is 0.9 meV per GPa. The two sides differ, so that slope is rough.", "The least direct gap changes by −1 meV when squeezed and by −1 meV when stretched, so its dE/d ln V is 0.00 eV and its dE/dP is 0.0 meV per GPa. The two sides differ, so that slope is rough.", "The integral of the spin density's size, which is 0.76 μB per atom, changes by −0.44% when squeezed and by +0.44% when stretched, so d ln m/d ln V is 0.22. The net moment doesn't change.", "A slope of under 1 eV in the volume is within the method's error, so even its sign is unsure."]}, "run_times": {"this_property": ["r²SCAN+U relaxation in a fixed cell, 7 runs (20 atoms, 150 k-points, spin-polarised): from 33 s (2 steps) to 64 s (4 steps) on 16 vCPUs (AMD EPYC), summing to 5.0 min.", "r²SCAN+U single point with band energies, 3 runs (20 atoms, 150 k-points, spin-polarised): from 19 s (bands at 50 k-points) to 37 s (bands at 51 k-points) on 16 vCPUs (AMD EPYC), summing to 79 s.", "Together these used 1.7 vCPU-hours."]}}